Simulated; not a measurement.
{"formula": "CsNiPO4·6H2O", "space_group": "F-43m", "property": "refractive index and optical absorption", "method": {"name": "r²SCAN+U by independent particles, moved to HSE06's gap, without excitons, local fields, phonons or spin–orbit coupling", "program": "dft", "known_error": "We have no test on magnets, and in our tests on 54 other crystals with direct gaps over 1.2 eV, it missed the refractive index measured below the gap by 3% on average."}, "notes": ["In a magnet one shift for all transitions is crude, and those within an ion's own shell, which colour many such crystals, are missing.", "The onsets share the error of HSE06's gap. In our tests on 44 magnetic insulators of 3d metals, HSE06 missed the measured gap, mostly an edge of absorption, by 0.7 eV on average, and was usually too wide.", "The remaining notes are on the crystal's structure and ground state.", "In our tests on oxides of divalent Mn or Ni, the gap in r²SCAN with a U was mostly too narrow, by up to 1.8 eV.", "r²SCAN+U can choose the wrong magnetic order, or give one to a crystal that really has none."], "caution": "The crystal's structure or ground state is in some doubt; see the notes after the results.", "structure": {"cell": {"a": 9.995}, "sites": [["Cs", "4a", 0, 0, 0], ["Ni", "4c", 0.25, 0.25, 0.25], ["H", "48h", 0.1917, 0.1917, 0.5103], ["P", "4b", 0.5, 0.5, 0.5], ["O", "16e", 0.5893, 0.5893, 0.5893], ["O", "24g", 0.0446, 0.25, 0.25]], "relaxed_in": "r²SCAN+U (U = 2.4 eV on Ni)", "starting_structure": "a calculated one from the Materials Cloud three-dimensional crystals database, as copied in the data set Massive Atomic Diversity"}, "values": {"refractive_index_at_long_wavelengths": 1.52, "electronic_permittivity": 2.3, "refractive_index_at_589_nm": 1.53, "abbe_number": 77, "onset_of_direct_absorption_at_1_per_μm_eV": 6.48, "onset_above_band_gap_eV": 0.15, "onset_of_direct_absorption_at_10_per_μm_eV": 7.87, "direct_absorption_at_589_nm_per_μm": 0, "efficiency_of_an_ideal_solar_cell_0.5_μm_thick_by_direct_absorption_percent": 0.0}, "ground_state": {"method": "r²SCAN+U", "program": "dft", "energy_above_hull_meV_per_atom": 0, "magnetic_order": "ferromagnetic", "kind_of_order_is_decided_in_this_method": false}, "notes_on_the_results": {"notes": ["Every transition is moved up by 1.21 eV, which makes the least direct gap 6.48 eV, as in HSE06. The band gap in HSE06 is 6.32 eV, and without phonons nothing is absorbed between the two.", "The transition across r²SCAN+U's least direct gap, at X, is weak: its Kane energy 2|p|²/m is 0.18 eV, as a mean over polarisations. That is summed over the 2 transitions within about 0.03 eV of the lowest. The first transition at that point whose mean Kane energy is 1 eV or more lies 2.16 eV higher.", "Up to 13 eV, the mean ε₂, smoothed, has peaks of 2.6 at 10.2 eV and 2.1 at 11.5 eV.", "The remaining notes are on the crystal's structure and ground state.", "The magnetic order is undecided, since the lowest states are too close to rank with confidence. The spins lie 7.1 Å or more apart and hardly couple, so they would be paramagnetic at all but the lowest temperatures.", "The gap depends on the order: in r²SCAN+U and on the same k-points, another state, with opposed spins and no net moment, has a gap that is 0.05 eV wider."]}, "run_times": {"this_property": ["HSE06 single point with band energies (25 atoms, 3×3×3 k-mesh, bands at 3 k-points, spin-polarised): 41 s on 16 vCPUs (AMD EPYC).", "r²SCAN+U single point with independent-particle optics, 2 runs (25 atoms, 6×6×6 k-mesh, spin-polarised): 25 s (1 k-point for the optics, 47 empty bands) and 3.3 min (66 empty bands) on 16 vCPUs (AMD EPYC).", "Together these used 71 vCPU-minutes."]}}